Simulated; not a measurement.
{"formula": "In8SnBi2", "space_group": "Immm", "property": "plasma frequency and Fermi velocity", "method": {"name": "r²SCAN", "program": "The DFT code and BoltzTraP2 26.3.1", "known_error": "In our tests on 28 metals, its plasma frequencies missed the measured ones by 13% in the median and were mostly too high, most of all in the magnets Fe and FeSn, at 1.7 and 2.6 times the measured."}, "notes": ["BoltzTraP2 interpolated the bands from 6336 irreducible k-points. The sums over the Fermi surface are at 300 K, without spin–orbit coupling. The plasma frequency is Drude's, unscreened. All electrons are taken to have one mean free path λ, which isn't calculated. Correlations that make electrons heavier are left out.", "The remaining notes are on the crystal's structure and ground state.", "r²SCAN puts grey tin, the reference for Sn, about 0.1 eV per atom too far below white tin, the metal (against the real difference in Mehl et al., arXiv:2010.07168). So a metal's formation energy can be about 0.1 eV too high for each Sn atom, as our fit to measured intermetallics also finds, with a wide scatter. That changes its energy above the hull only where elemental Sn is a competing phase."], "caution": "The crystal's structure or ground state is in some doubt; see the notes after the results.", "values": {"plasma_frequency_eV": 5.51, "rms_fermi_velocity_1e5_m_per_s": 9.09, "resistivity_times_mean_free_path_1e-16_ohm_m2": 15.5, "lowest_plasma_frequency_eV": 4.99, "highest_plasma_frequency_eV": 5.95, "resistivity_times_mean_free_path_along_best_axis_1e-16_ohm_m2": 13.2, "resistivity_times_mean_free_path_along_worst_axis_1e-16_ohm_m2": 18.7}, "structure": {"cell": {"a": 4.437, "b": 8.351, "c": 17.045}, "sites": [["In", "4g", 0, 0.3153, 0], ["In", "4i", 0, 0, 0.1276], ["In", "8l", 0, 0.1996, 0.3631], ["Sn", "2b", 0, 0.5, 0.5], ["Bi", "4j", 0.5, 0, 0.2593]], "relaxed_in": "r²SCAN", "starting_structure": "a calculated one from the Alexandria database"}, "ground_state": {"method": "r²SCAN", "program": "dft", "energy_above_hull_meV_per_atom": 82, "magnetic_order": "none"}, "notes_on_the_results": {"notes": ["The plasma frequency is 5.95 eV along a, 5.55 along c and 4.99 along b, with a root mean square of 5.51. On their own k-mesh, these sums have 0.40 states per eV and atom at the Fermi level.", "The resistivity times λ is 13.2 × 10⁻¹⁶ Ω m² along a, 15.7 along c and 18.7 along b, with a harmonic mean of 15.5.", "The remaining notes are on the crystal's structure and ground state.", "The crystal's relaxation moved far from the starting structure."]}, "run_times": {"this_property": ["r²SCAN single point with band energies, 15 runs (11 atoms, 135 k-points): from 6 s (bands at 60 k-points) to 86 s (bands at 1,584 k-points) on 16 vCPUs, summing to 7.7 min.", "BoltzTraP2, band interpolation and Boltzmann transport, 5 runs (11 atoms, 9 bands): from 7 s (60 irreducible k-points) to 41 s (2,349 irreducible k-points) on 4 vCPUs (AMD EPYC), summing to 80 s.", "BoltzTraP2, band interpolation and Boltzmann transport (11 atoms, 9 bands, 6,336 irreducible k-points): 2.2 min on 32 vCPUs (AMD EPYC).", "Together these used 3.3 vCPU-hours."]}}